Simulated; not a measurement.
{"formula": "CoSe2", "space_group": "Pbca", "property": "the elastic constants, and the bulk, shear and Young's moduli, in a hybrid", "method": {"name": "small strains in a hybrid, starting from the crystal as relaxed in PBE0", "program": "dft", "run_in": "PBE0", "as_run": ["There are no reliable elastic constants in PBE0. A cell loses over half of its gap, as it does where the electrons end in another state."], "in_general": "The crystal is strained slightly along each independent direction, in the hybrid that relaxed it and its own magnetic order. Each cell's atoms are relaxed on a coarse k-mesh, and r²SCAN's change of stress on a fine one corrects for that, except in a magnetic or correlated insulator, or where a strain nearly closes r²SCAN's gap. The moduli are Hill's means at 0 K. The DFT code relaxes the crystal and each strained cell's atoms, and gives the stresses. Our own scripts combine them and fit the constants.", "caveats": ["Those differ slightly, which adds to the error of any difference between the runs, and can by itself fail a check."]}, "caution": "Some of these results are doubtful; see the notes after them.", "values": {"bulk_modulus_in_GPa": null, "shear_modulus_in_GPa": null, "Young's_modulus_in_GPa": null}, "structure": {"cell": {"a": 5.765, "b": 5.784, "c": 6.413}, "sites": [["Co", "4a", 0, 0, 0], ["Se", "8c", 0.1186, 0.1206, 0.3958]], "relaxed_in": "PBE0", "starting_structure": "a measured one from the Crystallography Open Database"}, "notes_on_the_results": {"notes": ["There are no reliable elastic constants in PBE0. A cell loses over half of its gap, as it does where the electrons end in another state.", "A linear fit to the stresses all the same gives, in GPa, C₁₁ = 208, C₁₂ = 32.6, C₁₃ = 38.1, C₂₂ = 225, C₂₃ = 22.5, C₃₃ = 70.1, C₄₄ = 48.2, C₅₅ = 54.3, C₆₆ = 74.8 (atoms relaxed under strains of about 1%, x along a and y in the plane of a and b). Hill's mean of those gives a bulk modulus of 67.3 GPa and a shear modulus of 58.1 GPa. These numbers may be far off, and don't count as results."]}, "run_times": {"this_calculation": ["PBE0 relaxation in a fixed cell for the elastic constants, 6 runs (12 atoms, 54 k-points, spin-polarised): from 64 s (1 step) to 3.2 min (4 steps) on 16 vCPUs (AMD EPYC), summing to 15 min.", "PBE0 relaxation in a fixed cell for the elastic constants (12 atoms, 54 k-points, spin-polarised, 4 steps): 15 min on 16 vCPUs (AMD EPYC).", "Together these used 8.1 vCPU-hours."]}}